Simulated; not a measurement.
{"formula": "Li4PdHfO6", "space_group": "C2", "property": "orbital make-up of the electronic states", "method": {"name": "r²SCAN, with Löwdin's projections of the states", "program": "our DFT code", "known_error": "In our tests on 61 crystals, our DFT code and VASP agreed within 0.05 eV on a centre and 1 point on a share nine times in ten, but another choice of orbitals often changes a share by 10 to 60% of itself, and typically moves a centre by 0.1 eV, or by 0.3 for an early metal's d and 0.7 for a metal's p."}, "notes": ["Our DFT code projects the states on free atoms' orbitals, made orthogonal by Löwdin's method, and our own script averages over energy, so counts and shares are approximate.", "A shell's centre is the mean energy of the middle 80% of its filled states, over all its element's atoms, and its marks are the means around their 10% and 90% points. Its count includes its share of the bonds, so a formally empty shell has one too.", "What a shell has below the lowest energy that is counted, as in the 2s bands of N, O and F, is left out, so its count can be short.", "Energies are from the valence-band top, and states are counted down to −12 eV. A shell may have gaps between its marks, so its centre is a mean and needn't be a level. Weight in a distant band can pull a mark far out, and the centre too.", "The shares of the highest filled and the lowest empty state are means over any states that are degenerate with them. Those within 0.3 eV can differ, since a flatter band nearby can outweigh that state.", "The rest of the states lies in shells that aren't named, such as most elements' outer s, or in no orbital, as between the atoms. Most metals' empty p shells aren't projected on, so their neighbours' counts and shares take in part of that weight.", "These states are calculated without spin–orbit coupling, which would split Hf 5d.", "The remaining notes are on the crystal's structure and ground state.", "In our tests on compounds of Rh, Ir, Pd, Pt or Au with oxygen or a halogen, the gap in r²SCAN was typically 30 to 50% narrower than HSE06's, which may itself be too wide."], "values": {"filled_shells": {"Pd 4d": {"electrons_per_atom": 7.9, "centre_eV": -3.62, "lower_mark_eV": -5.3, "upper_mark_eV": -0.3}, "Hf 5d": {"electrons_per_atom": 1.8, "centre_eV": -3.43, "lower_mark_eV": -5.1, "upper_mark_eV": -1.6}, "O 2p": {"electrons_per_atom": 5.1, "centre_eV": -2.34, "lower_mark_eV": -4.8, "upper_mark_eV": -0.6}}, "shares_within_0.3_eV_of_the_valence_band_top_percent": {"O 2p": 67, "Pd 4d": 29, "Hf 5d": 1, "the rest": 3}, "shares_within_0.3_eV_of_the_conduction_band_bottom_percent": {"O 2p": 48, "Pd 4d": 42, "Hf 5d": 2, "the rest": 8}, "shares_of_the_highest_filled_state_percent": {"O 2p": 70, "Pd 4d": 27, "the rest": 2}, "shares_of_the_lowest_empty_state_percent": {"O 2p": 45, "Pd 4d": 43, "Hf 5d": 2, "the rest": 10}}, "structure": {"cell": {"a": 5.171, "b": 9.021, "c": 5.161, "beta": 108.59}, "sites": [["Li", "2a", 0, 0, 0], ["Li", "2a", 0, 0.305, 0], ["Li", "2a", 0, 0.622, 0], ["Li", "2b", 0, 0.4727, 0.5], ["Pd", "2b", 0, 0.1396, 0.5], ["Hf", "2b", 0, 0.8075, 0.5], ["O", "4c", 0.23, 0.977, 0.7398], ["O", "4c", 0.2455, 0.1448, 0.264], ["O", "4c", 0.2402, 0.2963, 0.7358]], "relaxed_in": "r²SCAN", "starting_structure": "a calculated one from the Open Quantum Materials Database"}, "ground_state": {"method": "r²SCAN", "program": "our DFT code", "energy_above_hull_meV_per_atom": 23, "magnetic_order": "none"}, "run_times": {"this_property": ["Our DFT code, r²SCAN single point with density of states (12 atoms, 180 k-points, 2,028-point k-mesh for the density of states): 52 s on 16 vCPUs (Intel Xeon)."]}}